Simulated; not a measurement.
{"material": "amorphous SiO₂/largely crystalline HfO₂ with an oxide layer of 50% Gd and 50% Ta", "family": "dipole layers between amorphous silica and largely crystalline hafnia", "design": {"dopant": "Gd", "codopant": "Ta", "share": 50}, "added_cations_1e14_per_cm2": {"Gd": 3.63, "Ta": 3.63}, "method": "Learned potentials made this structure. NEP89 quenched the two films, and PET-MAD relaxed them, and then, with every mass set to 25 u, melted the middle of the stack at 5000 K, held it at 3200 K for 4.5 ps, cooled it to 1400 K in 9 ps and then to 100 K, and relaxed it. r²SCAN in VASP at 420 eV (PAW, Γ point, dipole correction) then relaxed it for up to 12 steps, towards 0.12 eV/Å. Atoms tagged 0 stayed where the potentials put them, and those tagged 2 moved as one body. A threshold shift is the vacuum step of a blank, which is the same stack with a layer of HfO₂, less this stack's. The learned potential is poor for open 4f shells, so it melted Y in place of Gd, and only the DFT relaxation tells the two apart. There Gd is trivalent, with its 4f electrons held in the core, so their levels are left out of the gap. Our DFT code has no PAW file of Eu, Gd or Yb with 4f in the core, so VASP calculated these cells. The undoped ones are our DFT code's.", "check_against_measurements": "This method missed its check: for six elements, differences between mean shifts were 0.32 V off, where 0.25 was allowed and predicting no change gives 0.44. That supports a large change's direction, and not its size. The other quantities are unchecked. Measured with Gd alone, in other stacks: about −0.35 V from a cap of unknown dose, though +0.11 V without the gate's silicon overlayer (Caraveo-Frescas et al., Applied Physics Letters, 2012).", "limits": "There is no silicon channel, gate metal or fixed charge, and the layer was put at the interface by hand. The potentials have no explicit long-range electrostatics. PET-MAD's energies favour large dipoles more than r²SCAN's do, so it probably exaggerates differences between layers. The slab's free faces can set its gap. The melt's height is fixed by an assumed volume for each oxide, which the added thickness mostly repeats.", "note": "This is one small glass. Its step scatters from glass to glass by 0.6 to 1.2 V, depending on the layer, so only the mean of many is a prediction. A state's shares are of its weight inside VASP's PAW spheres, and another division would give other shares.", "zero_of_the_shifts": "The blank only adds HfO₂ to HfO₂, which should shift nothing, yet its vacuum step lies 0.26 ± 0.05 V from that of the stack with no layer, for an unknown cause. So the zero of these shifts is unsure by about that much, and those from the blank were mostly more negative than the measured ones. This layer's mean shift is negative from the blank and positive from the stack with no layer, so the calculation doesn't show which way it moves a threshold.", "threshold_shift_of_all_cells_V": {"mean": -0.164, "standard_error": 0.07, "cells": 128, "mean_from_the_stack_with_no_layer": 0.1}, "r2SCAN": {"vacuum_step_hafnia_less_silica_eV": -0.325, "slab_gap_eV": 3.323, "highest_filled_state_shares": {"O": 0.9, "Si": 0.0, "Hf": 0.08, "Ta": 0.02, "Gd": 0.0}, "lowest_empty_state_shares": {"O": 0.17, "Si": 0.01, "Hf": 0.05, "Ta": 0.77, "Gd": 0.01}, "threshold_shift_V": -1.581, "largest_force_left_eV_per_angstrom": 0.081, "dopants": {"Gd": {"effective_coordination_number": 4.87, "oxygen_bond_angstrom": 2.236, "share_of_its_oxygens_on_Si": 0.24, "share_of_its_oxygens_on_Hf": 0.82}, "Ta": {"effective_coordination_number": 5.21, "oxygen_bond_angstrom": 1.959, "share_of_its_oxygens_on_Si": 0.18, "share_of_its_oxygens_on_Hf": 0.82}}, "Si_O_Si_bridges": 44, "oxygens_on_one_Si": 8, "O_O_bonds": 0}, "structure_from_the_learned_potentials": {"cell_angstrom": [10.5, 10.5, 30.0], "elements": "O O O O O Si O Si O O O O Si O Si O Si O Si O O O O Si O Si Si Si O Si O O O Si O Si Si O Si Si O O Si O O Si O Si O O O O O O O Si Si O O O O Si O O O O O O Si O O Si O Hf O O O O Hf Hf O O Hf O O Hf O O Hf O Hf O O O O O Hf O Hf O O O O O O O Hf O O O Hf Hf Hf O O Hf O Hf Hf O O O Hf Hf Hf O O O O O O Hf Hf Hf O O Hf O O O O O O Hf O O O O O O O O Ta Ta O Gd Ta Gd Ta O O Gd O O O Gd O O", "tags": "000101110101011001100000000101101110000000101101110011000101111110111101122221211211221121212222121122221221211221121212221111222112111211111212111111111111111111111111", "positions_angstrom": [[1.98, 3.914, 8.102], [7.871, 2.614, 8.22], [5.545, 5.747, 6.724], [5.825, 8.972, 10.656], [4.013, 0.08, 6.144], [1.012, 1.088, 12.439], [4.133, 5.521, 10.774], [0.961, 5.848, 11.553], [9.98, 6.447, 5.342], [9.898, 1.395, 12.705], [4.756, 4.007, 8.491], [8.6, 1.29, 10.39], [0.583, 4.335, 8.831], [7.726, 10.375, 12.526], [3.463, 6.978, 10.788], [0.914, 9.46, 9.081], [7.845, 2.907, 6.605], [8.873, 4.149, 15.108], [2.059, 10.484, 9.713], [8.814, 4.104, 6.083], [8.344, 1.584, 5.769], [6.611, 7.559, 8.401], [1.002, 4.284, 5.688], [5.262, 9.753, 6.76], [1.362, 9.98, 6.567], [8.335, 0.04, 6.292], [10.143, 5.045, 6.182], [6.394, 10.008, 13.395], [5.351, 8.254, 6.136], [7.323, 3.87, 11.693], [4.989, 10.426, 12.637], [2.798, 0.661, 8.395], [7.536, 7.796, 18.857], [8.435, 1.219, 11.999], [1.872, 2.464, 12.795], [9.176, 7.733, 5.98], [5.084, 4.227, 6.922], [10.095, 8.07, 7.277], [2.203, 3.553, 6.514], [0.196, 9.522, 7.632], [6.27, 3.27, 6.354], [4.989, 9.603, 8.347], [2.84, 3.614, 12.206], [9.394, 0.018, 7.547], [0.008, 7.209, 19.126], [4.57, 4.112, 10.1], [2.123, 1.965, 6.209], [4.482, 9.36, 11.536], [5.528, 8.06, 16.511], [5.943, 3.767, 10.866], [6.756, 10.362, 6.631], [8.835, 9.25, 5.363], [1.85, 7.047, 10.912], [10.149, 6.219, 12.382], [10.26, 2.956, 9.004], [2.582, 0.539, 6.796], [6.294, 7.138, 6.853], [4.049, 7.523, 9.375], [7.734, 7.048, 6.172], [9.14, 3.115, 17.442], [8.447, 3.893, 10.523], [5.823, 1.364, 15.847], [7.593, 5.06, 12.741], [3.969, 7.896, 12.035], [1.215, 0.827, 10.842], [10.331, 5.324, 7.785], [3.342, 3.197, 10.706], [0.671, 4.913, 10.293], [8.788, 2.656, 9.524], [2.009, 4.997, 12.491], [3.7, 4.014, 6.105], [5.443, 8.358, 9.218], [8.733, 2.418, 20.945], [1.84, 7.346, 23.13], [5.338, 0.663, 24.658], [0.09, 0.977, 22.832], [5.336, 3.47, 24.596], [1.876, 7.413, 20.984], [8.841, 2.096, 23.125], [8.684, 1.173, 19.021], [5.359, 8.074, 20.902], [1.838, 0.664, 24.653], [0.126, 4.452, 16.688], [4.195, 6.133, 14.512], [5.341, 8.724, 24.604], [5.341, 7.347, 23.135], [6.951, 2.478, 16.057], [1.681, 9.921, 20.436], [3.591, 10.012, 24.23], [8.948, 4.935, 20.453], [0.091, 10.014, 24.228], [2.807, 4.248, 15.636], [3.589, 0.978, 22.838], [8.84, 5.911, 24.655], [5.335, 5.91, 24.658], [7.094, 8.755, 22.653], [3.644, 3.874, 20.539], [0.089, 6.23, 22.836], [6.02, 7.07, 15.044], [5.354, 4.824, 20.933], [1.838, 5.91, 24.651], [3.589, 6.23, 22.835], [1.836, 3.471, 24.591], [7.089, 6.231, 22.843], [0.058, 1.882, 19.225], [3.583, 3.5, 22.641], [0.087, 4.76, 24.22], [1.899, 2.392, 21.004], [0.089, 8.751, 22.65], [7.052, 5.191, 18.866], [7.47, 4.163, 17.206], [3.586, 4.76, 24.222], [5.338, 2.096, 23.129], [6.944, 2.662, 18.768], [2.611, 8.274, 15.577], [7.091, 10.013, 24.234], [4.05, 10.266, 19.347], [1.838, 2.095, 23.122], [0.136, 3.49, 20.486], [1.843, 8.722, 24.599], [8.838, 3.472, 24.594], [0.084, 3.501, 22.637], [2.231, 6.464, 15.322], [5.324, 1.339, 19.143], [0.117, 8.695, 20.567], [3.718, 2.557, 18.95], [7.088, 3.504, 22.643], [7.09, 0.981, 22.844], [8.841, 8.723, 24.607], [6.86, 0.154, 19.712], [1.48, 0.159, 13.635], [7.088, 4.761, 24.227], [7.018, 3.868, 20.554], [3.446, 8.732, 20.501], [8.791, 7.555, 21.035], [8.844, 0.664, 24.655], [7.201, 8.871, 20.493], [4.187, 3.734, 13.116], [0.594, 2.67, 15.782], [6.506, 0.385, 14.749], [5.392, 2.275, 20.976], [3.598, 8.754, 22.648], [1.605, 6.04, 17.131], [8.841, 7.35, 23.136], [2.952, 7.825, 18.758], [8.841, 0.443, 17.229], [6.024, 4.955, 15.826], [5.342, 0.588, 17.15], [2.406, 0.412, 17.008], [8.998, 5.681, 17.34], [4.532, 2.204, 15.262], [6.276, 8.454, 13.662], [4.463, 4.216, 14.924], [1.917, 6.08, 19.169], [1.775, 4.903, 20.763], [9.076, 1.759, 15.651], [9.074, 5.632, 13.965], [2.28, 1.472, 15.226], [8.701, 6.377, 19.138], [9.209, 9.983, 20.092], [8.087, 6.86, 14.839], [3.785, 9.168, 17.179], [3.28, 9.931, 10.623], [7.522, 2.465, 12.525], [0.335, 5.789, 14.896], [2.039, 1.102, 19.084], [0.637, 4.48, 18.678], [3.524, 5.249, 18.986]]}, "structure_after_r2SCAN": {"cell_angstrom": [10.5, 10.5, 30.0], "elements": "O O O O O Si O Si O O O O Si O Si O Si O Si O O O O Si O Si Si Si O Si O O O Si O Si Si O Si Si O O Si O O Si O Si O O O O O O O Si Si O O O O Si O O O O O O Si O O Si O Hf O O O O Hf Hf O O Hf O O Hf O O Hf O Hf O O O O O Hf O Hf O O O O O O O Hf O O O Hf Hf Hf O O Hf O Hf Hf O O O Hf Hf Hf O O O O O O Hf Hf Hf O O Hf O O O O O O Hf O O O O O O O O Ta Ta O Gd Ta Gd Ta O O Gd O O O Gd O O", "tags": "000101110101011001100000000101101110000000101101110011000101111110111101122221211211221121212222121122221221211221121212221111222112111211111212111111111111111111111111", "positions_angstrom": [[1.98, 3.914, 8.102], [7.871, 2.614, 8.22], [5.545, 5.747, 6.724], [5.817, 8.95, 10.655], [4.013, 0.08, 6.144], [1.01, 1.037, 12.418], [4.188, 5.496, 10.751], [1.045, 5.752, 11.588], [9.98, 6.447, 5.342], [9.884, 1.223, 12.698], [4.756, 4.007, 8.491], [8.642, 1.193, 10.336], [0.583, 4.335, 8.831], [7.782, 10.152, 12.395], [3.475, 6.93, 10.777], [0.914, 9.46, 9.081], [7.845, 2.907, 6.605], [9.058, 3.784, 15.098], [2.079, 10.469, 9.719], [8.814, 4.104, 6.083], [8.344, 1.584, 5.769], [6.611, 7.559, 8.401], [1.002, 4.284, 5.688], [5.262, 9.753, 6.76], [1.362, 9.98, 6.567], [8.335, 0.04, 6.292], [10.143, 5.045, 6.182], [6.551, 9.682, 13.359], [5.351, 8.254, 6.136], [7.33, 3.72, 11.733], [5.084, 10.208, 12.771], [2.798, 0.661, 8.395], [7.758, 7.359, 18.869], [8.44, 1.045, 11.943], [1.757, 2.475, 12.724], [9.176, 7.733, 5.98], [5.084, 4.227, 6.922], [10.095, 8.07, 7.277], [2.203, 3.553, 6.514], [0.196, 9.522, 7.632], [6.27, 3.27, 6.354], [4.989, 9.603, 8.347], [2.881, 3.502, 12.198], [9.394, 0.018, 7.547], [0.253, 6.802, 19.105], [4.598, 4.073, 10.102], [2.123, 1.965, 6.209], [4.489, 9.309, 11.57], [5.748, 7.725, 16.369], [5.968, 3.716, 10.864], [6.756, 10.362, 6.631], [8.835, 9.25, 5.363], [1.862, 6.988, 10.922], [10.227, 6.01, 12.441], [10.26, 2.956, 9.004], [2.582, 0.539, 6.796], [6.294, 7.138, 6.853], [4.036, 7.518, 9.367], [7.734, 7.048, 6.172], [9.362, 2.746, 17.429], [8.475, 3.786, 10.585], [6.1, 0.97, 15.831], [7.617, 4.831, 12.865], [3.966, 7.841, 12.029], [1.219, 0.808, 10.818], [10.331, 5.324, 7.785], [3.355, 3.159, 10.67], [0.754, 4.839, 10.313], [8.802, 2.596, 9.524], [2.173, 4.96, 12.506], [3.7, 4.014, 6.105], [5.434, 8.35, 9.216], [8.964, 1.979, 20.949], [2.086, 6.915, 23.116], [5.583, 0.232, 24.644], [0.335, 0.545, 22.818], [5.582, 3.039, 24.582], [2.122, 6.983, 20.974], [9.086, 1.665, 23.111], [8.914, 0.732, 19.076], [5.606, 7.66, 20.898], [2.083, 0.232, 24.639], [0.31, 4.101, 16.73], [4.438, 5.748, 14.457], [5.587, 8.292, 24.59], [5.587, 6.916, 23.121], [7.233, 2.07, 16.067], [1.919, 9.46, 20.39], [3.836, 9.581, 24.216], [9.187, 4.496, 20.486], [0.337, 9.583, 24.214], [3.137, 3.819, 15.64], [3.835, 0.546, 22.824], [9.086, 5.48, 24.641], [5.581, 5.478, 24.644], [7.34, 8.324, 22.639], [3.882, 3.428, 20.542], [0.335, 5.798, 22.822], [6.253, 6.72, 14.933], [5.59, 4.371, 20.917], [2.084, 5.479, 24.637], [3.835, 5.799, 22.821], [2.082, 3.039, 24.577], [7.335, 5.8, 22.829], [0.267, 1.497, 19.23], [3.829, 3.069, 22.627], [0.333, 4.328, 24.206], [2.136, 1.972, 20.994], [0.335, 8.319, 22.636], [7.308, 4.748, 18.893], [7.69, 3.758, 17.208], [3.832, 4.329, 24.208], [5.584, 1.664, 23.115], [7.184, 2.218, 18.777], [2.774, 7.806, 15.564], [7.337, 9.582, 24.22], [4.292, 9.834, 19.335], [2.084, 1.664, 23.108], [0.368, 3.072, 20.498], [2.089, 8.29, 24.585], [9.084, 3.04, 24.58], [0.33, 3.07, 22.623], [2.449, 6.005, 15.292], [5.571, 0.906, 19.143], [0.364, 8.25, 20.565], [3.972, 2.121, 18.954], [7.334, 3.073, 22.629], [7.336, 0.55, 22.83], [9.087, 8.291, 24.593], [7.09, -0.286, 19.728], [1.587, 0.092, 13.555], [7.334, 4.33, 24.213], [7.251, 3.424, 20.56], [3.697, 8.296, 20.482], [9.038, 7.114, 21.026], [9.09, 0.233, 24.641], [7.446, 8.436, 20.496], [4.241, 3.404, 13.071], [0.836, 2.361, 15.828], [6.792, -0.037, 14.759], [5.63, 1.831, 20.97], [3.844, 8.322, 22.634], [1.872, 5.569, 17.113], [9.087, 6.918, 23.121], [3.22, 7.382, 18.751], [9.113, 0.036, 17.283], [6.294, 4.604, 15.804], [5.567, 0.224, 17.132], [2.633, 0.05, 16.915], [9.194, 5.292, 17.326], [4.869, 1.831, 15.157], [6.467, 8.107, 13.53], [4.767, 3.841, 14.86], [2.163, 5.646, 19.174], [2.012, 4.472, 20.769], [9.358, 1.325, 15.666], [9.242, 5.319, 14.035], [2.559, 1.248, 15.2], [8.942, 5.946, 19.167], [9.452, 9.534, 20.092], [8.309, 6.584, 14.922], [3.987, 8.766, 17.139], [3.309, 9.941, 10.656], [7.467, 2.25, 12.459], [0.528, 5.411, 14.919], [2.254, 0.678, 19.053], [0.816, 4.104, 18.707], [3.761, 4.789, 18.985]]}, "run_times": ["melt and quench of 2 cells with the learned potential PET-MAD, 64 runs (168 atoms): 2,312 to 5,656 s each on 4 vCPUs (AMD EPYC, Intel Xeon).", "r²SCAN relaxation in VASP, 128 runs (168 atoms): 1,260 to 5,704 s each on 16 vCPUs (AMD EPYC, Intel Xeon).", "HSE06 single point in VASP, 4 runs (168 atoms): 2,047 to 4,325 s each on 16 vCPUs (AMD EPYC)."]}